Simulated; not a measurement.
{"formula": "Ba5Sr7Ca", "space_group": "C2/m", "property": "a calculation that gave no result", "of": {"calculation": "the analysis of the shells"}, "method": {"name": "the analysis of the shells, for the crystal as relaxed in r²SCAN", "program": "dft"}, "caution": "The crystal's structure or ground state is in some doubt; see the notes after the results.", "structure": {"cell": {"a": 29.067, "b": 4.268, "c": 27.548, "beta": 114.69}, "sites": [["Ba", "2a", 0, 0, 0], ["Ba", "2c", 0, 0, 0.5], ["Ba", "4i", 0.2288, 0, 0.4196], ["Ba", "4i", 0.2641, 0, 0.0756], ["Ba", "4i", 0.4578, 0, 0.3418], ["Ba", "4i", 0.4715, 0, 0.8447], ["Sr", "4i", 0.0747, 0, 0.3057], ["Sr", "4i", 0.0936, 0, 0.8159], ["Sr", "4i", 0.1475, 0, 0.127], ["Sr", "4i", 0.1567, 0, 0.6137], ["Sr", "4i", 0.2986, 0, 0.2392], ["Sr", "4i", 0.3804, 0, 0.0274], ["Sr", "4i", 0.3868, 0, 0.5414], ["Ca", "4i", 0.3117, 0, 0.7281]], "relaxed_in": "r²SCAN", "starting_structure": "a calculated one from the Alexandria database"}, "ground_state": {"method": "r²SCAN", "program": "dft", "energy_above_hull_meV_per_atom": 26, "magnetic_order": "antiferromagnetic"}, "notes_on_the_results": {"notes": ["The DFT code has no result, since this run didn't finish.", "The remaining notes are on the crystal's structure and ground state.", "DFT often gives a metal weak moments that the real one lacks, so this one's may not be real."]}, "run_times": {"this_calculation": ["r²SCAN single point with density of states, with its SCF unconverged, 2 runs (52 atoms, 72 k-points, 135-point k-mesh for the density of states, spin-polarised): 1.8 to 3.1 h each on 32 vCPUs (Intel Xeon).", "r²SCAN single point with density of states, out of memory (52 atoms, 72 k-points, 135-point k-mesh for the density of states, spin-polarised): 3 s on 32 vCPUs (Intel Xeon).", "Together these used 156 vCPU-hours."]}}